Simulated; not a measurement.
{"formula": "C8H7N3", "space_group": "P2_1/c", "property": "relaxed structure and formation energy", "method": {"name": "r²SCAN+rVV10", "program": "dft", "known_error": "On molecular and organic crystals with hydrogen in our tests, none with a Hubbard U, it put 14 formation energies 0.1 eV per atom below their measured enthalpies, and made volumes 5% too small, on average. Its competing phases and elements may have used any of our builds. Put on one zero, their energies agreed within 0.13 meV per atom in nine of ten, but about one magnetic run in fifty ended in another state."}, "notes": ["The hull is built from a list of measured and predicted phases of these elements, in the same method. Most of those were relaxed by a learned potential and then loosely by DFT, which in a few left the potential's cell as it was.", "The formation energy leaves out zero-point energy, which matters with so much hydrogen, and in our tests those of compounds rich in N–H bonds lay 0.06 to 0.19 eV per atom below their measured enthalpies.", "The cohesive energy is relative to free atoms, and not to free molecules.", "An organic compound can lie far above the hull and still keep, since its bonds change only over high barriers.", "The groups are judged by their atoms' distances, and leave out bonds to metals.", "A label such as C1 counts that element's sites, in the structure's order.", "The formation energy is relative to graphite, H₂ molecules and N₂ molecules.", "Our list of phases has no other structure of this formula, so none was compared.", "In a crystal of molecules, the gap in r²SCAN+rVV10 was typically 35 to 45% narrower than by G₀W₀ in our tests."], "values": {"formation_energy_eV_per_atom": -0.025, "energy_above_hull_meV_per_atom": 169, "cohesive_energy_eV_per_atom": 5.16, "band_gap_eV": 2.74, "gap_is_direct": false, "least_direct_gap_eV": 2.89, "density_g_per_cm3": 1.47, "volume_Å3_per_atom": 9.13, "magnetic_order": "none", "covalent_groups_of_non_metals_per_formula_unit": {"C8H7N3": 1}, "dimensions_of_bonding": 0, "is_polar": false, "nearest_neighbours_Å": {"H–N": 1.02, "C–H": 1.08, "C–N": 1.29, "C–C": 1.38}, "neighbours": {"C1, C2, C3 and C4": "1 H at 1.08 Å and 2 C at 1.38 to 1.40 Å (C–C–C 117 to 121°)", "C5 and C6": "3 C at 1.38 to 1.49 Å", "C7 and C8": "2 N at 1.29 to 1.38 Å and 1 C at 1.48 to 1.49 Å", "H1, H2, H3 and H4": "1 C at 1.08 Å", "H5": "1 N at 1.02 Å", "H6 and H7": "1 N at 1.03 Å, facing 1 N at 1.86 to 1.89 Å (N–H···N 169 to 174°)", "N1": "1 H at 1.02 Å and 1 C at 1.29 Å", "N2": "2 C at 1.34 and 1.38 Å (108° apart)", "N3": "2 H at 1.03 Å (120° apart) and 1 C at 1.31 Å"}, "lowest_mixture_of_other_formulas": [{"formula": "NH3", "space_group": "P2_13", "share_of_atoms": 0.444, "formation_energy_eV_per_atom": -0.365, "structure_is_from": "the Materials Project"}, {"formula": "C", "share_of_atoms": 0.417}, {"formula": "C3H6N6", "space_group": "P2_1/c", "share_of_atoms": 0.139, "formation_energy_eV_per_atom": -0.23}], "energy_above_that_mixture_meV_per_atom": 169}, "structure": {"cell": {"a": 8.046, "b": 6.504, "c": 12.725, "beta": 99.36}, "sites": [["C", "4e", 0.0848, 0.2519, 0.1093], ["C", "4e", 0.1078, 0.1173, 0.1956], ["C", "4e", 0.1531, 0.2093, 0.0177], ["C", "4e", 0.2029, 0.5621, 0.6944], ["C", "4e", 0.2418, 0.0283, 0.0152], ["C", "4e", 0.2676, 0.604, 0.6024], ["C", "4e", 0.3211, 0.5716, 0.4306], ["C", "4e", 0.3656, 0.7227, 0.0689], ["H", "4e", 0.0122, 0.1088, 0.6135], ["H", "4e", 0.0493, 0.1535, 0.2644], ["H", "4e", 0.1369, 0.1845, 0.4511], ["H", "4e", 0.2245, 0.6646, 0.7625], ["H", "4e", 0.2725, 0.1371, 0.826], ["H", "4e", 0.3988, 0.5604, 0.2078], ["H", "4e", 0.4899, 0.0473, 0.6005], ["N", "4e", 0.3278, 0.5039, 0.3364], ["N", "4e", 0.3895, 0.7423, 0.9677], ["N", "4e", 0.4242, 0.5693, 0.1309]], "relaxed_in": "r²SCAN+rVV10", "before_relaxation": {"source": "a measured one from the Crystallography Open Database", "space_group": "P2_1/c", "cell": {"a": 8.378, "b": 6.481, "c": 12.951, "beta": 97.79}, "sites": [["C", "4e", 0.0863, 0.2482, 0.1057], ["C", "4e", 0.1115, 0.1181, 0.1915], ["C", "4e", 0.1526, 0.2047, 0.0155], ["C", "4e", 0.2058, 0.5576, 0.691], ["C", "4e", 0.2424, 0.0272, 0.0137], ["C", "4e", 0.2696, 0.6011, 0.6], ["C", "4e", 0.3219, 0.5734, 0.4303], ["C", "4e", 0.3672, 0.7253, 0.0674], ["H", "4e", 0.0227, 0.1311, 0.6087], ["H", "4e", 0.0631, 0.1502, 0.2518], ["H", "4e", 0.1364, 0.2056, 0.457], ["H", "4e", 0.2258, 0.6447, 0.7505], ["H", "4e", 0.276, 0.113, 0.8294], ["H", "4e", 0.403, 0.568, 0.1971], ["H", "4e", 0.48, 0.027, 0.6021], ["N", "4e", 0.3287, 0.5104, 0.3375], ["N", "4e", 0.3915, 0.7421, 0.9681], ["N", "4e", 0.4238, 0.5744, 0.1292]]}}, "measured": ["Measured at 294 K: a = 8.378 Å, b = 6.481 Å, c = 12.951 Å and β = 97.79° (Zhang et al., Chemical communications (Cambridge, England), 2004; COD 7102557). The relaxed volume is 5.7% smaller. In the measured cell, the relaxed fractional coordinates put every atom but H within 0.07 Å of its measured place, and every H within 0.22 Å. A measured place of H is often rough, above all where it was found with X-rays, which hardly see H and put it too near the atom that it is bonded to."], "notes_on_the_results": {"notes": ["DFT reaches this structure both by itself and after a learned potential has taken the relaxation's first steps. No distortion of lower symmetry was looked for, except any that an order of spins or orbitals brings, so the crystal may be unstable against one.", "Its volume ends 6% smaller than in the measured structure from which it began. The calculation leaves out thermal and zero-point expansion.", "The strongest bonds, judged by their lengths, form separate C₈H₇N₃ groups, and the shortest contact between those is H–N at 1.86 Å. Between atoms other than H it is N–N at 2.88 Å.", "No moments survive from a start with parallel spins.", "The band gap is indirect, from the zone-boundary point k = (0, 0.5, 0.5) to the zone-boundary point k = (0.5, 0, 0). The least direct gap lies at the zone-boundary point k = (0.5, 0, 0). Here k is in the reciprocal axes of the conventional cell."]}, "run_times": {"relaxation_and_ground_state": ["The learned potential PET-MAD, first guess at the structure, which DFT may not use (72 atoms): 24 s on 4 vCPUs (Intel Xeon).", "r²SCAN+rVV10 single point, 2 runs (72 atoms, 18 k-points, spin-polarised): 23 s each on 16 vCPUs (Intel Xeon).", "r²SCAN+rVV10 relaxation, 5 runs (72 atoms): from 15 s (18 k-points, 2 steps) to 53 s (18 k-points, 13 steps) on 16 vCPUs (Intel Xeon), summing to 2.5 min.", "r²SCAN+rVV10 single point with band energies, 3 runs (72 atoms, 18 k-points): from 25 s (bands at 27 k-points) to 35 s (bands at 45 k-points) on 16 vCPUs (Intel Xeon), summing to 86 s.", "Together these used 77 vCPU-minutes."]}}